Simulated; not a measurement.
{"formula": "AuSnAs2", "space_group": "C2/m", "property": "Mössbauer parameters", "of": {"nucleus": "197Au"}, "method": {"name": "r²SCAN", "program": "dft", "known_error": "Those of linear gold(I) were 11 to 38% too small, and those of square-planar gold(III) up to 1.9 mm/s off, most of all where the measured one is near zero."}, "notes": ["Spin–orbit coupling is left out, which can move the gradients at and beside Au and Sn. In our tests it moved some heavy elements' by next to nothing, and Bi's in Bi₂Se₃ by over half.", "The line was fitted to shifts from −1.47 to +2.45 mm/s, so one outside that range may be further off."], "structure": {"cell": {"a": 11.521, "b": 3.659, "c": 4.52, "beta": 108.84}, "sites": [["Au", "2a", 0, 0, 0], ["Sn", "2d", 0, 0.5, 0.5], ["As", "4i", 0.2338, 0, 0.1657]], "relaxed_in": "r²SCAN", "starting_structure": "a calculated one from the Alexandria database"}, "values": {"sites": {"Au": {"isomer_shift_mm_per_s": null, "quadrupole_splitting_mm_per_s": -2.3, "Vzz_1e21_V_per_m2": -20.6, "asymmetry": 0.57, "Vzz_axis": "towards a neighbouring As"}}}, "ground_state": {"method": "r²SCAN", "program": "dft", "energy_above_hull_meV_per_atom": 11, "magnetic_order": "none"}, "notes_on_the_results": {"notes": ["The parameters are for atoms at rest. Velocities are for the γ ray of 77.3 keV. The splitting has the sign of eQVzz, for the ground level's tabulated quadrupole moment Q of +547 mb (Stone, IAEA, INDC(NDS)-0833, 2021).", "At Au the isomer shift comes out as +3.36 mm/s.", "By Löwdin's projections in the DFT code, Au's d orbitals hold 9.57 electrons, and dxy + dx²−y² − (dxz + dyz)/2 − dz² is +0.09, with z along the axis of Vzz. These counts move charge from anions to cations, so they compare only between sites with like neighbours, and to about 0.03 electron. A positive imbalance makes Vzz more positive, but uneven p orbitals, which aren't counted, often outweigh it.", "The isomer shift is against a source in Pt, from the density at the nucleus by a straight line that is fitted to the measured shifts of 12 sites. It misses those by nearly a fifth of their range, so the shift isn't given as a value."]}, "run_times": {"this_property": ["r²SCAN single point with electric field gradients (4 atoms, 11,979 k-points): 50 s on 16 vCPUs (Intel Xeon).", "r²SCAN single point with electric field gradients on a coarser k-mesh as a check (4 atoms, 4,608 k-points): 2.9 min on 4 vCPUs (Intel Xeon).", "r²SCAN single point (4 atoms, 2,700 k-points): 18 s on 16 vCPUs (AMD EPYC).", "Together these used 30 vCPU-minutes."]}}